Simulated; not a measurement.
{"formula": "MnAu5", "space_group": "P4/mmm", "property": "plasma frequency and Fermi velocity", "method": {"name": "r²SCAN", "program": "The DFT code and BoltzTraP2 26.3.1", "known_error": "In our tests on 28 metals, its plasma frequencies missed the measured ones by 13% in the median and were mostly too high, most of all in the magnets Fe and FeSn, at 1.7 and 2.6 times the measured."}, "notes": ["BoltzTraP2 interpolated the bands from 497 irreducible k-points. The sums over the Fermi surface are at 300 K, without spin–orbit coupling. The plasma frequency is Drude's, unscreened. All electrons are taken to have one mean free path λ, which isn't calculated. Correlations that make electrons heavier are left out.", "These are the figures of the magnetic order that is given, and can change much with that order.", "The remaining notes are on the crystal's structure and ground state.", "r²SCAN can give a metal moments that are too large, or that the real one lacks, and can choose the wrong order."], "caution": "The crystal's structure or ground state is in some doubt; see the notes after the results.", "values": {"plasma_frequency_eV": 7.28, "rms_fermi_velocity_1e5_m_per_s": 10.7, "resistivity_times_mean_free_path_1e-16_ohm_m2": 10.5, "lowest_plasma_frequency_eV": 7.11, "highest_plasma_frequency_eV": 7.6, "resistivity_times_mean_free_path_along_best_axis_1e-16_ohm_m2": 10.4, "resistivity_times_mean_free_path_along_worst_axis_1e-16_ohm_m2": 10.6, "spin_polarisation_of_current_percent": 28}, "structure": {"cell": {"a": 2.993, "c": 11.528}, "sites": [["Mn", "1a", 0, 0, 0], ["Au", "1d", 0.5, 0.5, 0.5], ["Au", "2g", 0, 0, 0.3294], ["Au", "2h", 0.5, 0.5, 0.1536]], "relaxed_in": "r²SCAN", "starting_structure": "a calculated one from the Alexandria database"}, "ground_state": {"method": "r²SCAN", "program": "dft", "energy_above_hull_meV_per_atom": 45, "magnetic_order": "ferromagnetic", "kind_of_order_is_decided_in_this_method": false}, "notes_on_the_results": {"notes": ["The plasma frequency is 7.11 eV in the ab plane and 7.60 along c, with a root mean square of 7.28.", "The resistivity times λ is 10.4 × 10⁻¹⁶ Ω m² in the ab plane and 10.6 along c, with a harmonic mean of 10.5.", "The mean plasma frequency is 5.83 eV for the majority spin and 4.36 eV for the minority spin, which add in squares. In these sums the two spins have 0.14 and 0.17 states per eV and atom, with root-mean-square velocities of 12.8 and 8.61 × 10⁵ m/s. With one relaxation time, the current's spin polarisation is 28%, in favour of the majority spin.", "The remaining notes are on the crystal's structure and ground state.", "Started from a learned potential's guess instead, DFT relaxes the crystal into another form, with space group P4/mmm and 17.38 Å³ per atom, which is 21 meV per atom lower.", "Another structure of this formula, one from Alexandria in space group Pmmn, lies 31 meV per atom below the crystal.", "The magnetic order is undecided, since the lowest states are too close to rank with confidence.", "The magnetic order is in doubt, since the runs that ranked the orders may have filled the orbitals differently."]}, "run_times": {"this_property": ["r²SCAN single point with band energies (6 atoms, 864 k-points, bands at 84 k-points, spin-polarised): 39 s on 4 vCPUs (Intel Xeon).", "r²SCAN single point with band energies, 4 runs (6 atoms, 864 k-points, spin-polarised): from 14 s (bands at 198 k-points) to 36 s (bands at 320 k-points) on 16 vCPUs (Intel Xeon), summing to 95 s.", "BoltzTraP2, band interpolation and Boltzmann transport, 3 runs (6 atoms, 12 bands): from 23 s (84 irreducible k-points) to 28 s (497 irreducible k-points) on 4 vCPUs (Intel Xeon), summing to 74 s.", "Together these used 33 vCPU-minutes."]}}